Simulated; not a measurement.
{"formula": "Ba2Co(AsO4)2", "space_group": "P-1", "property": "lattice thermal conductivity", "of": {"temperature_K": 600}, "method": {"name": "the phonons' Boltzmann equation with three-phonon, four-phonon and isotope scattering but none by spins, and wave-like tunnelling between branches, on forces from r²SCAN+U", "program": "The DFT code, phono3py 4.13 and FourPhonon 1.3, with our own scripts for the force constants", "known_error": "In our test of r²SCAN near 300 K on 7 crystals with such strongly damped phonons, it was typically a factor of 1.4 from the measured value, and mostly too low. None of those was a metal or a magnet, or held hydrogen."}, "notes": ["The crystal is taken as perfectly ordered, and any mixing of its elements on one kind of site, as in a solid solution, would usually lower the conductivity, and greatly if their masses differ widely.", "The conductivity is a mean over directions, for the perfect lattice as it is at 0 K, whether or not that survives to this temperature.", "The force constants were fitted to the forces in 70 randomly displaced supercells, with Born charges found by perturbation theory with PBEsol+U, on the crystal as relaxed in that, with a U of 3.32 eV on Co.", "The forces are those of the antiferromagnetic state that was calculated, at 0 K. Heat that the spins carry is left out, and so is their scattering of phonons. That scattering would lower the lattice's part, above all where the spins are disordered. In our test at 300 K, MnF₂, MnO and MnTe, and NiO and Fe₂O₃ with a U, came out at 0.7 to 1.4 times their measured conductivities, but Cr₂O₃ at 3.4 times.", "The strongest bonds set the cubic forces' share, which says little of a loosely held atom.", "The carriers' medians are weighted by the heat that each mode carries, and that of the free path needn't be the product of the other two. These medians follow whichever modes still carry the heat, so more scattering can raise them.", "Branches are counted from the lowest at each wavevector.", "The phonons' mesh has 693 wavevectors, and a listed mode's share of the heat is that of all its equivalent wavevectors together. The modes nearest Γ also stand for the longer waves that the mesh misses, so their shares, and those of the lowest frequencies, depend on the mesh. The four-phonon rates are sampled at random, so the lifetime and share of a mode that is scattered mostly that way can be far off.", "Tunnelling between branches is in the conductivity, and is left out of the shares of the heat and of the medians.", "An element's sites are numbered in the order in which the structure lists them.", "The heat capacity and the diffusivity too are the vibrations' alone.", "Wavevectors q are in the reciprocal axes of the conventional cell.", "The remaining notes are on the crystal's structure and ground state.", "In our tests on oxides, the gap in r²SCAN with a U missed measured ones by 0.5 eV on average, and was about as often too wide as too narrow.", "r²SCAN+U can choose the wrong magnetic order, or give one to a crystal that really has none."], "caution": "Some of these results are doubtful; see the notes after them.", "values": {"conductivity_W_per_m_K": 1.2, "conductivity_by_axis_W_per_m_K": {"a": 1.4, "b": 1.0, "c": 1.0}, "principal_conductivities_W_per_m_K": [0.81, 1.2, 1.5], "isotopically_pure_conductivity_W_per_m_K": 1.2, "conductivity_in_100_nm_grains_W_per_m_K": 1.0, "conductivity_by_axis_within_one_100_nm_grain_W_per_m_K": {"a": 1.3, "b": 0.91, "c": 0.87}, "frequency_below_which_heat_is_carried_in_100_nm_grains_cm-1": {"50%": 47, "90%": 214}, "percent_of_heat_by_the_lowest_three_branches_in_100_nm_grains": 67, "lattice_thermal_diffusivity_mm2_per_s": 0.5, "isochoric_heat_capacity_MJ_per_m3_K": 2.32, "heat_carriers": {"median_free_path_nm": 9.1, "median_speed_km_per_s": 2.2, "median_lifetime_ps": 3.4, "percent_of_heat_capacity_that_carries_half_the_heat": 0.66}, "frequency_below_which_heat_is_carried_cm-1": {"50%": 42, "90%": 176}, "percent_of_heat_by_frequency_cm-1": {"0 to 50": 60, "50 to 100": 23, "100 to 150": 6, "150 to 200": 2, "200 to 250": 1, "250 to 300": 0, "300 to 350": 1, "350 to 400": 1, "400 to 450": 2, "over 450": 4}, "percent_of_heat_by_branch": {"1": 25, "2": 26, "3": 22, "4": 4, "5": 4, "6": 2, "7 to 39": 18}, "modes_that_carry_the_most_heat": [{"branch": 2, "at": "q = (0, 0, 1/7)", "equivalent_wavevectors": 2, "frequency_cm-1": 13, "speed_km_per_s": 2.1, "lifetime_ps": 54, "percent_of_heat": 2.9}, {"branch": 3, "at": "q = (1/11, 0, 0)", "equivalent_wavevectors": 2, "frequency_cm-1": 31, "speed_km_per_s": 4.8, "lifetime_ps": 9.8, "percent_of_heat": 2.8}, {"branch": 1, "at": "q = (0, 1/9, 0)", "equivalent_wavevectors": 2, "frequency_cm-1": 13, "speed_km_per_s": 2.4, "lifetime_ps": 35, "percent_of_heat": 2.8}, {"branch": 3, "at": "q = (0, 0, 1/7)", "equivalent_wavevectors": 2, "frequency_cm-1": 31, "speed_km_per_s": 5.0, "lifetime_ps": 8.8, "percent_of_heat": 2.6}, {"branch": 3, "at": "q = (0, 1/9, 0)", "equivalent_wavevectors": 2, "frequency_cm-1": 29, "speed_km_per_s": 4.4, "lifetime_ps": 9.0, "percent_of_heat": 2.3}, {"branch": 1, "at": "q = (0, 0, 1/7)", "equivalent_wavevectors": 2, "frequency_cm-1": 10, "speed_km_per_s": 1.6, "lifetime_ps": 67, "percent_of_heat": 2.0}, {"branch": 3, "at": "q = (1/11, 0, 1/7)", "equivalent_wavevectors": 2, "frequency_cm-1": 35, "speed_km_per_s": 4.1, "lifetime_ps": 8.4, "percent_of_heat": 1.6}, {"branch": 1, "at": "q = (1/11, 0, 0)", "equivalent_wavevectors": 2, "frequency_cm-1": 14, "speed_km_per_s": 2.3, "lifetime_ps": 23, "percent_of_heat": 1.5}], "heat_capacity_weighted_anharmonic_linewidth_percent_of_frequency": 7.9, "that_linewidth_without_four_phonon_scattering_percent": 5.3, "cubic_forces_at_classical_thermal_displacements_percent_of_harmonic": 22, "four_phonon_percent_of_heat_carrying_phonons_scattering": 19, "tunnelling_percent_of_conductivity": 30}, "structure": {"cell": {"a": 4.861, "b": 5.601, "c": 7.959, "alpha": 92.07, "beta": 85.92, "gamma": 82.98}, "sites": [["Ba", "2i", 0.2026, 0.3933, 0.7264], ["Co", "1a", 0, 0, 0], ["As", "2i", 0.3593, 0.1503, 0.2229], ["O", "2i", 0.2038, 0.2891, 0.0597], ["O", "2i", 0.2548, 0.8726, 0.2163], ["O", "2i", 0.2625, 0.3307, 0.3955], ["O", "2i", 0.2888, 0.8769, 0.8018]], "relaxed_in": "r²SCAN+U (U = 2.3 eV on Co)", "starting_structure": "a calculated one from the Open Quantum Materials Database"}, "ground_state": {"method": "r²SCAN+U", "program": "dft", "energy_above_hull_meV_per_atom": 37, "magnetic_order": "antiferromagnetic"}, "notes_on_the_results": {"notes": ["The direction of the lowest principal value lies 42° from b.", "The conductivity would be 22% higher without four-phonon scattering, and unchanged in the relaxation-time approximation.", "Our own correction for the longest sound waves, which phono3py's mesh samples poorly, gives 10% of the conductivity.", "The grains' walls are taken to scatter every phonon. The conductivity in grains includes 0.35 W/(m K) of tunnelling, which was calculated again with the walls' scattering added to the modes' widths. The values by axis within one grain include tunnelling.", "Tunnelling isn't calculated again for the mean values without four-phonon scattering and with one isotope of each element, but is held at 0.35 W/(m K).", "By the fitted force constants, the lowest optical mode at Γ is 59 cm⁻¹, with 53% of its kinetic energy on Ba, 25% on As and 21% on O (11% on O3); and the lowest mode of the waves that double the cell, at q = (0, 0, 1/2), is 25 cm⁻¹, moving the atoms mostly along b, with 49% of its kinetic energy on Ba, 22% on As, 19% on O and 10% on Co. Under 40 cm⁻¹ the fit can be off by tens of cm⁻¹, and can hide a weak instability. A mode can be low because its atoms are heavy, so these shares needn't show which atom is held most loosely.", "At 600 K its phonons are strongly damped. Heat then also shifts their frequencies, which is left out, and can change the value by a third or more.", "A separate calculation of its harmonic spectrum, by frozen waves, found no imaginary mode at its own wavevectors.", "The remaining notes are on the crystal's structure and ground state.", "The crystal's relaxation moved far from the starting structure."]}, "run_times": {"this_property": ["Drawing of randomly displaced supercells: 3 s on 4 vCPUs (AMD EPYC).", "r²SCAN+U single point, 74 runs (spin-polarised): from 33 s (78 atoms, 4 k-points) to 3.2 min (130 atoms, 4 k-points) on 16 vCPUs, summing to 85 min.", "PBEsol+U single point, 3 runs (26 atoms, spin-polarised): from 13 s (30 k-points) to 32 s (96 k-points) on 16 vCPUs (AMD EPYC), summing to 60 s.", "PBEsol+U search for the lowest filling of the orbitals (26 atoms, 8 k-points, spin-polarised, light settings): 51 s on 4 vCPUs (AMD EPYC).", "PBEsol+U relaxation (26 atoms, 30 k-points, spin-polarised, 6 steps): 27 s on 16 vCPUs (AMD EPYC).", "PBEsol+U single point with band energies, 2 runs (26 atoms, 96 k-points, spin-polarised): 36 s (bands at 52 k-points) and 53 s (bands at 104 k-points) on 16 vCPUs (AMD EPYC).", "PBEsol+U DFPT permittivity and Born charges with their ground state (26 atoms, 45 k-points, further k-points of its own for the field's response, spin-polarised): 94 s on 16 vCPUs (AMD EPYC).", "phono3py and FourPhonon, phonon Boltzmann transport with three-phonon scattering and randomly sampled four-phonon processes, after a fit of force constants to given forces (13 atoms, 693 three-phonon q-points): 9.6 min on 16 vCPUs (AMD EPYC).", "Together these used 27 vCPU-hours."]}}